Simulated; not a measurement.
{"formula": "CaO", "space_group": "Fm-3m", "property": "relaxed structure and ground state", "method": {"name": "optB86b-vdW", "program": "VASP 6.6.1", "in_general": "The crystal is relaxed with density functional theory in VASP, a plane-wave PAW code, using optB86b-vdW, a nonlocal van der Waals functional, with spin. DFT starts from a learned potential's guess (PET-MAD or PET-OMat) where that lies near the starting structure, and from the starting structure too where the guess goes far. A few collinear magnetic orders are tried wherever a moment survives, and the relaxation keeps the starting symmetry unless such an order lowers it. All this is at 0 K, for perfectly ordered crystals, without zero-point energy, spin–orbit coupling or a Hubbard U. VASP gives the energies, forces and stresses, and our own optimiser moves the atoms and the cell, with the stress corrected for the finite cutoff."}, "structure": {"cell": {"a": 4.786}, "sites": [["Ca", "4a", 0, 0, 0], ["O", "4b", 0.5, 0.5, 0.5]], "relaxed_in": "optB86b-vdW", "starting_structure": "a measured one from the Crystallography Open Database", "before_relaxation": {"space_group": "Fm-3m", "cell": {"a": 4.811}, "sites": [["Ca", "4a", 0, 0, 0], ["O", "4b", 0.5, 0.5, 0.5]]}}, "values": {"volume_Å3_per_atom": 13.7, "density_g_per_cm3": 3.4, "formation_energy_eV_per_atom": -3.205, "band_gap_eV": 3.65, "least_direct_gap_eV": 4.02, "magnetic_order": "none"}, "measured": ["Measured at 300 K: a = 4.811 Å (Fiquet et al., Physics and Chemistry of Minerals, 1999; COD 9006712). The relaxed volume is 1.6% smaller."], "notes_on_the_results": {"notes": ["Relaxed CaO: space group Fm-3m, 2 atoms in the primitive cell, 13.70 Å³ per atom, 3.40 g/cm³", "Neighbours: Ca has 6 O at 2.39 Å [CaO₆ octahedron]. O has 6 Ca at 2.39 Å. The shortest Ca–Ca distance is 3.38 Å.", "Formation energy: −3.205 eV per atom, from fcc Ca (space group Fm-3m) and O₂ molecules.", "Magnetism: no moments survive from a start with parallel spins.", "Band gap (optB86b-vdW): 3.65 eV, indirect, from Γ to X. The least direct gap is 4.02 eV, at X."]}, "run_times": {"this_calculation": ["VASP, optB86b-vdW single point, 2 runs (2 atoms): 11 s (9×9×9 k-mesh) and 12 s (6×6×6 k-mesh, spin-polarised, light settings) on 16 vCPUs (AMD EPYC).", "The learned potential PET-OMat, finite-difference Hessian to precondition DFT's relaxation (2 atoms): 12 s on 4 vCPUs (AMD EPYC).", "VASP, optB86b-vdW relaxation (2 atoms, 6×6×6 k-mesh, 3 steps): 18 s on 16 vCPUs (AMD EPYC).", "VASP, optB86b-vdW single point with band energies (2 atoms, 7×7×7 k-mesh, bands at 78 k-points): 30 s on 16 vCPUs (AMD EPYC).", "Together these used 20 vCPU-minutes."]}}